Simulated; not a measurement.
{"formula": "Ti2VGa", "space_group": "P4/mmm", "property": "altermagnetism and spin splitting", "method": {"name": "r²SCAN", "program": "dft", "known_error": "Its classing of a given order agreed with a second analysis for all 137 antiferromagnets in our tests, so it is as sure as the calculated order and structure."}, "notes": ["In the calculated order, spins are opposed in all of the V–V pairs at 3.21 Å and in none at 4.55 Å. The real crystal's pattern can be another.", "The remaining notes are on the crystal's structure and ground state.", "r²SCAN can give a metal moments that are too large, or that the real one lacks, and can choose the wrong order."], "structure": {"cell": {"a": 3.215, "c": 6.043}, "sites": [["Ti", "2g", 0, 0, 0.247], ["V", "1c", 0.5, 0.5, 0], ["Ga", "1d", 0.5, 0.5, 0.5]], "relaxed_in": "r²SCAN", "starting_structure": "a calculated one from the Alexandria database"}, "values": {"is_altermagnet": false, "largest_spin_moment_within_a_sphere_μB": 1.61}, "ground_state": {"method": "r²SCAN", "program": "dft", "energy_above_hull_meV_per_atom": 25, "magnetic_order": "antiferromagnetic"}, "notes_on_the_results": {"notes": ["It isn't an altermagnet, since a translation takes one spin's atoms to the other's, which makes the two spins' bands the same at every k-point. None of the orders that were searched is one."]}}